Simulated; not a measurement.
{"formula": "Sc4GaCBi", "space_group": "Cmcm", "property": "relaxed structure and formation energy", "method": {"name": "r²SCAN", "program": "our DFT code", "known_error": "On alloys and other crystals with few anions or none in our tests, it missed measured formation enthalpies by 0.05 eV per atom and volumes by 1.5% on average. Its competing phases and elements may have used any of our builds. Put on one zero, their energies agreed within 0.13 meV per atom in nine of ten, but about one magnetic run in fifty ended in another state."}, "notes": ["A learned potential took the relaxation's first steps, and DFT finished it. No distortion of lower symmetry was looked for, except any that an order of spins or orbitals brings, so the crystal may be unstable against one.", "The values with spin–orbit coupling rest on a further run, with no atom moved. All the others leave it out. In our tests on six compounds, our DFT code and VASP differed by 0.01 eV per atom on average in the coupling's effect on the formation energy.", "The hull is built from a list of measured and predicted phases of these elements, in the same method. Most of those were relaxed by a learned potential and then loosely by DFT, which in a few left the potential's cell as it was.", "In our tests the cohesive energies of 22 transition metals missed by 0.4 eV per atom on average, and a compound carries its elements' errors in proportion.", "Without spin–orbit coupling, which lowers free atoms of Tl, Pb, Bi and Po, the cohesive energy is too high.", "The states at the Fermi level are averaged over about 0.1 eV.", "A label such as Sc1 counts that element's sites, in the structure's order.", "Our list of phases has no other structure of this formula, so none was compared."], "structure": {"cell": {"a": 6.258, "b": 14.741, "c": 6.267}, "sites": [["Sc", "4c", 0, 0.0878, 0.25], ["Sc", "4c", 0, 0.4007, 0.25], ["Sc", "8d", 0.25, 0.25, 0], ["Ga", "4c", 0, 0.886, 0.25], ["C", "4c", 0, 0.2476, 0.25], ["Bi", "4c", 0, 0.6026, 0.25]], "relaxed_in": "r²SCAN", "before_relaxation": {"source": "a calculated one from the Alexandria database", "space_group": "Cmcm", "cell": {"a": 6.288, "b": 14.808, "c": 6.295}, "sites": [["Sc", "4c", 0, 0.0886, 0.25], ["Sc", "4c", 0, 0.4001, 0.25], ["Sc", "8d", 0.25, 0.25, 0], ["Ga", "4c", 0, 0.8859, 0.25], ["C", "4c", 0, 0.2472, 0.25], ["Bi", "4c", 0, 0.6022, 0.25]]}}, "values": {"formation_energy_eV_per_atom": -0.769, "energy_above_hull_meV_per_atom": 36, "cohesive_energy_eV_per_atom": 4.89, "band_gap_eV": 0.0, "states_at_fermi_level_per_eV_per_atom": 0.1, "unenhanced_sommerfeld_coefficient_mJ_per_K2_per_mol_of_atoms": 0.24, "density_g_per_cm3": 5.41, "volume_Å3_per_atom": 20.65, "magnetic_order": "none", "formation_energy_with_spin_orbit_eV_per_atom": -0.757, "band_gap_with_spin_orbit_eV": 0.0, "states_at_fermi_level_with_spin_orbit_per_eV_per_atom": 0.11, "dimensions_of_bonding": 3, "is_polar": false, "nearest_neighbours_Å": {"Sc–C": 2.21, "Sc–Ga": 2.97, "Sc–Bi": 2.98}, "neighbours": {"Sc1": "1 C at 2.36 Å, 3 Ga (1 at 2.97 and 2 at 3.16 Å), 2 Bi at 3.14 Å and 4 Sc at 3.26 Å", "Sc2": "1 C at 2.26 Å, 3 Bi (1 at 2.98 and 2 at 3.13 Å), 2 Ga at 3.14 Å and 4 Sc at 3.14 Å", "Sc3": "2 C at 2.21 Å (180° apart), 2 Ga at 2.99 Å, 2 Bi at 3.10 Å and 8 Sc (4 at 3.13, 2 at 3.14 and 2 at 3.26 Å)", "Ga": "9 Sc at 2.97 to 3.16 Å", "C": "6 Sc (4 at 2.21, 1 at 2.26 and 1 at 2.36 Å) [CSc₆ octahedron]", "Bi": "9 Sc at 2.98 to 3.14 Å"}, "lowest_mixture_of_other_formulas": [{"formula": "Sc3GaC", "space_group": "Pm-3m", "share_of_atoms": 0.714, "formation_energy_eV_per_atom": -0.786, "structure_is_from": "the Materials Project"}, {"formula": "ScBi", "space_group": "P6_3/mmc", "share_of_atoms": 0.286, "formation_energy_eV_per_atom": -0.85, "structure_is_from": "our own calculations"}], "energy_above_that_mixture_meV_per_atom": 36}, "notes_on_the_results": {"notes": ["The formation energy is relative to hcp Sc (ferromagnetic in r²SCAN, unlike the real metal; the moments lower that metal by about 40 meV per Sc atom), α-Ga, graphite and rhombohedral Bi.", "No lower state came from starting with parallel spins.", "It has no gap, as the valence and conduction bands overlap, by at least 0.27 eV.", "With spin–orbit coupling it has no gap, as the valence and conduction bands overlap by at least 0.24 eV. Without it there is none, as they overlap by at least 0.27 eV. The two overlaps come from different k-points, so a change in them needn't all be the coupling's."]}, "run_times": {"relaxation_and_ground_state": ["The learned potential PET-MAD, first guess at the structure, which DFT may not use (14 atoms): 10 s on 4 vCPUs (Intel Xeon).", "Our DFT code, r²SCAN single point, 2 runs (14 atoms): 17 s (36 k-points, spin-polarised) and 17 s (120 k-points, light settings) on 4 vCPUs (AMD EPYC).", "Our DFT code, r²SCAN single point, 3 runs (14 atoms): from 10 s (120 k-points, spin-polarised, light settings) to 12 s (320 k-points) on 16 vCPUs (AMD EPYC), summing to 33 s.", "Our DFT code, r²SCAN relaxation (14 atoms, 144 k-points, 5 steps): 10 s on 16 vCPUs (AMD EPYC).", "Our DFT code, r²SCAN single point with band energies, 3 runs (14 atoms, 160 k-points): from 10 s (bands at 25 k-points) to 26 s (bands at 465 k-points) on 16 vCPUs (AMD EPYC), summing to 58 s.", "Our DFT code, r²SCAN single point with band energies (14 atoms, 160 k-points, bands at 21 k-points): 32 s on 4 vCPUs (AMD EPYC).", "Our DFT code, r²SCAN single point with density of states (14 atoms, 72 k-points, 576-point k-mesh for the density of states): 14 s on 16 vCPUs (AMD EPYC).", "Our DFT code, r²SCAN+SOC single point with density of states (14 atoms, 72 k-points, 576-point k-mesh for the density of states): 2.9 min on 16 vCPUs (AMD EPYC).", "Our DFT code, r²SCAN+SOC single point with band energies (14 atoms, 72 k-points, bands at 13 k-points): 19 s on 16 vCPUs (AMD EPYC).", "Together these used 86 vCPU-minutes."]}}